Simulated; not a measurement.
{"formula": "Ti8Si2C3N3", "space_group": "P-3m1", "property": "Bader charges", "method": {"name": "r²SCAN, with Bader's analysis of the density", "program": "our DFT code", "known_error": "In our tests on over 100 crystals, our DFT code's and VASP's mean charges of an element differed by 0.01 e in the median, and by about 0.3 e at most, in perchlorates, where our DFT code's match a calculation with all the electrons."}, "notes": ["Sites are numbered by element in the order of the structure's list, and are given only where an element's atoms differ by 0.05 e or more.", "A Bader charge is not an oxidation state: in a salt it's usually smaller, and in an alloy it also counts how the atoms share the space.", "Our own script averages the atoms' charges, and gives any maximum of the density on a bond between two like atoms of a non-metal or metalloid to those atoms.", "Electrons between the atoms, as in an electride, count as an atom's unless the density has a maximum there."], "structure": {"cell": {"a": 3.028, "c": 22.568}, "sites": [["Ti", "2c", 0, 0, 0.1624], ["Ti", "2c", 0, 0, 0.3415], ["Ti", "2d", "1/3", "2/3", 0.0542], ["Ti", "2d", "1/3", "2/3", 0.4449], ["Si", "2d", "1/3", "2/3", 0.2517], ["C", "1a", 0, 0, 0], ["C", "2d", "1/3", "2/3", 0.8873], ["N", "1b", 0, 0, 0.5], ["N", "2d", "1/3", "2/3", 0.6078]], "relaxed_in": "r²SCAN", "starting_structure": "a calculated one from the Open Quantum Materials Database"}, "values": {"mean_charges_e": {"Ti": 1.66, "Si": -1.09, "C": -1.86, "N": -1.85}, "charges_of_unlike_sites_e": {"Ti1": 1.55, "Ti2": 1.51, "Ti3": 1.77, "Ti4": 1.83, "N1": -1.81, "N2": -1.86}, "mean_basin_volumes_Å3": {"Ti": 8.4, "Si": 20.3, "C": 12.3, "N": 11.4}}, "ground_state": {"method": "r²SCAN", "program": "our DFT code", "energy_above_hull_meV_per_atom": 45, "magnetic_order": "none"}, "run_times": {"this_property": ["Our DFT code, r²SCAN single point with Bader charges (16 atoms, 768 k-points): 14 s on 16 vCPUs (AMD EPYC)."]}}